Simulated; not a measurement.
{"series": "Loss of NMe2 from Ti(NMe2)ₙCp₄₋ₙ as a radical, in the gas", "what_changes": "the number of NMe2 ligands, n", "about": "These values are gathered from the members' own records, and the series may have further members that aren't given here. A pair of members is compared in the methods that have both. The methods disagree on it if two put it in opposite orders, each by more than any stated margin, and it's otherwise too close to tell if one is within that margin. Signs are counted likewise. A percentage is null where the mean size is within the margin. Agreement between methods doesn't show that they're right.", "quantities": [{"quantity": "the reaction's enthalpy at 298 K, in kJ/mol", "methods_and_checks": ["Single points, in Gaussian bases, on PBE0-D3(BJ) structures, with shared vibrational and spin–orbit terms. CCSD(T) is in a triple-zeta basis, with MP2's correction to quadruple zeta. A member may never have been made. The check that follows covers only the members that are marked as within it. On 30 measured transition metals' bond enthalpies (nearly all to F, Cl or methyl, and none of them to Zr or Hf), ωB97M-V is off by a mean of 18 kJ/mol (4.8%), and passes the marks that were set beforehand."], "members": [{"member": "TiCp2(NMe2)2", "ωB97M-V": 156.8, "PBE0-D3(BJ)": 161.3, "r²SCAN-D4": 178.0, "ωB97M(2)": 198.4}, {"member": "TiCp(NMe2)3", "note": "ωB97M-V's reaction energy is 43 kJ/mol below CCSD(T)'s 310 (both electronic), so the main value is unsure.", "ωB97M-V": 254.2, "PBE0-D3(BJ)": 256.2, "r²SCAN-D4": 270.5, "ωB97M(2)": 290.6, "CCSD(T)": 296.8}, {"member": "Ti(NMe2)4", "note": "ωB97M-V's reaction energy is 34 kJ/mol below CCSD(T)'s 361 (both electronic), so the main value is unsure.", "ωB97M-V": 316.8, "PBE0-D3(BJ)": 316.2, "r²SCAN-D4": 323.8, "ωB97M(2)": 342.7, "CCSD(T)": 350.7}], "agreement": {"margin": 4.0, "all methods": {"on_each_member's_sign": {"agree": 3, "disagree": 0}, "on_each_pair's_order": {"agree": 3, "disagree": 0}}, "PBE0-D3(BJ) against ωB97M-V": {"on_each_member's_sign": {"agree": 3, "disagree": 0}, "on_each_pair's_order": {"agree": 3, "disagree": 0}, "mean_difference": 1.97, "mean_absolute_difference_as_percent_of_the_mean_size": 1.0, "mean_absolute_difference_in_changes_between_members_as_percent_of_their_mean_size": 3.2}, "r²SCAN-D4 against ωB97M-V": {"on_each_member's_sign": {"agree": 3, "disagree": 0}, "on_each_pair's_order": {"agree": 3, "disagree": 0}, "mean_difference": 14.8, "mean_absolute_difference_as_percent_of_the_mean_size": 6.1, "mean_absolute_difference_in_changes_between_members_as_percent_of_their_mean_size": 8.9}, "ωB97M(2) against ωB97M-V": {"on_each_member's_sign": {"agree": 3, "disagree": 0}, "on_each_pair's_order": {"agree": 3, "disagree": 0}, "mean_difference": 34.6, "mean_absolute_difference_as_percent_of_the_mean_size": 14.3, "mean_absolute_difference_in_changes_between_members_as_percent_of_their_mean_size": 9.8}, "CCSD(T) against ωB97M-V": {"on_each_member's_sign": {"agree": 2, "disagree": 0}, "on_each_pair's_order": {"agree": 1, "disagree": 0}, "mean_difference": 38.2, "mean_absolute_difference_as_percent_of_the_mean_size": 13.4, "mean_absolute_difference_in_changes_between_members_as_percent_of_their_mean_size": 13.9}}}, {"quantity": "the length of the bond that breaks, in Å", "methods_and_checks": ["Relaxed in PBE0-D3(BJ), in the DFT code. On 33 measured gas-phase bond lengths, PBE0-D3(BJ) is off by a mean of 0.009 Å (0.5%), and passes the marks that were set beforehand."], "members": [{"member": "TiCp2(NMe2)2", "PBE0-D3(BJ)": 1.97}, {"member": "TiCp(NMe2)3", "PBE0-D3(BJ)": 1.922}, {"member": "Ti(NMe2)4", "PBE0-D3(BJ)": 1.903}]}]}